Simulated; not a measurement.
{"formula": "Mn4RhS8", "space_group": "C2/m", "property": "lattice thermal conductivity", "of": {"temperature_K": 300}, "method": {"name": "the phonons' Boltzmann equation with three-phonon, four-phonon and isotope scattering but none by electrons or spins, and wave-like tunnelling between branches, on forces from r²SCAN", "program": "The DFT code, phono3py 4.13 and FourPhonon 1.3, with our own scripts for the force constants", "known_error": "In our test on six metals, against the lattice's part in published calculations that have the electrons' scattering, three came within 15% and three were about 2 to 4 times too high, and four carbides and nitrides that we checked for their high values were 4 to 9 times too high."}, "notes": ["The crystal is taken as perfectly ordered, and any mixing of its elements on one kind of site, as in a solid solution, would usually lower the conductivity, and greatly if their masses differ widely.", "The conductivity is a mean over directions, for the perfect lattice as it is at 0 K, whether or not that survives to this temperature.", "The force constants were fitted to the forces in 54 randomly displaced supercells, without the long-range forces of Born charges, which need a gap.", "In r²SCAN the crystal has no gap, or one of under 0.1 eV. Heat that electrons carry, which is most of a good metal's, is left out, and so is their scattering of phonons. In our test, InAs, InSb and black phosphorus, whose calculated gaps are under 0.1 eV, came within 13% of their measured conductivities. Cu, TiC and θ-TaN came within 15% of the lattice's part in published calculations that have that scattering, but W was 4 times as high. Al was about 2 to 3.5 times as high as published even without it. TiN, HfN, TaC and NbC, which were checked for their high values, were 4 to 9 times as high as published lattice parts.", "The strongest bonds set the cubic forces' share, which says little of a loosely held atom.", "The carriers' medians are weighted by the heat that each mode carries, and that of the free path needn't be the product of the other two. These medians follow whichever modes still carry the heat, so more scattering can raise them.", "Branches are counted from the lowest at each wavevector.", "The phonons' mesh has 630 wavevectors, and a listed mode's share of the heat is that of all its equivalent wavevectors together. The modes nearest Γ also stand for the longer waves that the mesh misses, so their shares, and those of the lowest frequencies, depend on the mesh.", "Tunnelling between branches is in the conductivity, and is left out of the shares of the heat and of the medians.", "An element's sites are numbered in the order in which the structure lists them.", "The heat capacity and the diffusivity too are the vibrations' alone.", "The supercells' electrons are smeared by 0.2 eV, which weakens any anomaly that comes from the Fermi surface.", "Wavevectors q are in the reciprocal axes of the conventional cell.", "The remaining notes are on the crystal's structure and ground state.", "r²SCAN can give a metal moments that are too large, or that the real one lacks, and can choose the wrong order."], "caution": "Some of these results are doubtful; see the notes after them.", "structure": {"cell": {"a": 11.089, "b": 6.833, "c": 7.898, "beta": 130.35}, "sites": [["Mn", "4g", 0, 0.2768, 0], ["Mn", "4i", 0.2747, 0, 0.5166], ["Rh", "2c", 0, 0, 0.5], ["S", "4i", 0.004, 0, 0.8081], ["S", "4i", 0.4604, 0, 0.1851], ["S", "8j", 0.2085, 0.2357, 0.666]], "relaxed_in": "r²SCAN", "starting_structure": "a calculated one from the Alexandria database"}, "values": {"conductivity_W_per_m_K": 5.4, "conductivity_by_axis_W_per_m_K": {"a": 5.2, "b": 6.6, "c": 5.3}, "principal_conductivities_W_per_m_K": [4.2, 5.5, 6.6], "isotopically_pure_conductivity_W_per_m_K": 5.4, "conductivity_in_100_nm_grains_W_per_m_K": 3.6, "conductivity_by_axis_within_one_100_nm_grain_W_per_m_K": {"a": 3.5, "b": 4.4, "c": 3.5}, "frequency_below_which_heat_is_carried_in_100_nm_grains_cm-1": {"50%": 70, "90%": 143}, "percent_of_heat_by_the_lowest_three_branches_in_100_nm_grains": 78, "lattice_thermal_diffusivity_mm2_per_s": 2.6, "isochoric_heat_capacity_MJ_per_m3_K": 2.12, "heat_carriers": {"median_free_path_nm": 39, "median_speed_km_per_s": 2.8, "median_lifetime_ps": 13, "percent_of_heat_capacity_that_carries_half_the_heat": 1.2}, "frequency_below_which_heat_is_carried_cm-1": {"50%": 63, "90%": 118}, "percent_of_heat_by_frequency_cm-1": {"0 to 40": 24, "40 to 60": 22, "60 to 80": 25, "80 to 100": 13, "100 to 120": 6, "120 to 140": 3, "140 to 160": 2, "160 to 180": 1, "over 180": 4}, "percent_of_heat_by_branch": {"1": 24, "2": 30, "3": 31, "4": 3, "5": 2, "6": 1, "7 to 39": 9}, "modes_that_carry_the_most_heat": [{"branch": 3, "at": "q = (0, 1/9, 0)", "equivalent_wavevectors": 2, "frequency_cm-1": 31, "speed_km_per_s": 5.6, "lifetime_ps": 63, "percent_of_heat": 3.1}, {"branch": 3, "at": "q = (1/5, 0, −1/7)", "equivalent_wavevectors": 2, "frequency_cm-1": 33, "speed_km_per_s": 4.8, "lifetime_ps": 49, "percent_of_heat": 2.3}, {"branch": 3, "at": "q = (1/5, 1/9, 0)", "equivalent_wavevectors": 4, "frequency_cm-1": 47, "speed_km_per_s": 5.0, "lifetime_ps": 23, "percent_of_heat": 2.0}, {"branch": 1, "at": "q = (1/5, 1/9, −1/7)", "equivalent_wavevectors": 4, "frequency_cm-1": 24, "speed_km_per_s": 2.8, "lifetime_ps": 79, "percent_of_heat": 2.0}, {"branch": 3, "at": "q = (0, 1/9, 1/7)", "equivalent_wavevectors": 4, "frequency_cm-1": 48, "speed_km_per_s": 4.8, "lifetime_ps": 20, "percent_of_heat": 1.7}, {"branch": 2, "at": "q = (1/5, 1/9, −1/7)", "equivalent_wavevectors": 4, "frequency_cm-1": 27, "speed_km_per_s": 3.0, "lifetime_ps": 52, "percent_of_heat": 1.6}, {"branch": 3, "at": "q = (1/5, 1/9, −1/7)", "equivalent_wavevectors": 4, "frequency_cm-1": 47, "speed_km_per_s": 5.2, "lifetime_ps": 18, "percent_of_heat": 1.6}, {"branch": 3, "at": "q = (1/5, 2/9, 0)", "equivalent_wavevectors": 4, "frequency_cm-1": 70, "speed_km_per_s": 4.7, "lifetime_ps": 21, "percent_of_heat": 1.2}], "heat_capacity_weighted_anharmonic_linewidth_percent_of_frequency": 1.2, "cubic_forces_at_classical_thermal_displacements_percent_of_harmonic": 18, "four_phonon_percent_of_heat_carrying_phonons_scattering": 4, "tunnelling_percent_of_conductivity": 4}, "ground_state": {"method": "r²SCAN", "program": "dft", "energy_above_hull_meV_per_atom": 44, "magnetic_order": "antiferromagnetic"}, "notes_on_the_results": {"notes": ["The direction of the lowest principal value lies 20° from the normal to b and c.", "The forces are those of the antiferromagnetic state that was calculated, at 0 K. Its spins then have less symmetry than the crystal, so the fit averages the force constants over their domains, and misses the harmonic forces by 4.2%. Heat that the spins carry is left out, and so is their scattering of phonons. That scattering would lower the lattice's part, above all where the spins are disordered.", "The conductivity would be 4% higher without four-phonon scattering, and 1% higher in the relaxation-time approximation.", "Our own correction for the longest sound waves, which phono3py's mesh samples poorly, gives 10% of the conductivity.", "The grains' walls are taken to scatter every phonon. The conductivity in grains includes 0.21 W/(m K) of tunnelling, which was calculated again with the walls' scattering added to the modes' widths. The values by axis within one grain include tunnelling.", "Tunnelling isn't calculated again for the mean values without four-phonon scattering and with one isotope of each element, but is held at 0.21 W/(m K).", "By the fitted force constants, the lowest optical mode at Γ is 121 cm⁻¹, with 88% of its kinetic energy on Mn (86% on Mn1) and 12% on S (10% on S3); and the lowest mode of the waves that double the cell, at q = (0, 0, 1/2), is 57 cm⁻¹, moving the atoms mostly along a, with 45% of its kinetic energy on S (28% on S3), 32% on Mn (32% on Mn2) and 23% on Rh. A mode can be low because its atoms are heavy, so these shares needn't show which atom is held most loosely.", "A separate calculation of its harmonic spectrum, by frozen waves, found no imaginary mode at its own wavevectors.", "The remaining notes are on the crystal's structure and ground state.", "In its magnetic order, a distortion strains the crystal by up to 0.3% and shifts atoms by up to 0.03 Å, which is averaged out in the structure that is given.", "The ground state's bands, in r²SCAN, touch or overlap only slightly, and that functional can close a real gap."]}, "run_times": {"this_property": ["Drawing of randomly displaced supercells: 2 s on 4 vCPUs (Intel Xeon).", "r²SCAN single point, 58 runs (spin-polarised): from 66 s (78 atoms, 12 k-points) to 9.1 min (130 atoms, 40 k-points) on 16 vCPUs, summing to 2.8 h.", "phono3py and FourPhonon, phonon Boltzmann transport with three-phonon scattering and randomly sampled four-phonon processes, after a fit of force constants to given forces (13 atoms, 630 three-phonon q-points): 12 min on 16 vCPUs (AMD EPYC).", "Together these used 48 vCPU-hours."]}}